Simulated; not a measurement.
{"formula": "LaSc5Ru4", "space_group": "P4/mmm", "property": "relaxed structure and formation energy", "method": {"name": "r²SCAN", "program": "dft", "known_error": "On alloys and other crystals with few anions or none in our tests, it missed measured formation enthalpies by 0.05 eV per atom and volumes by 1.5% on average. Its competing phases and elements may have used any of our builds. Put on one zero, their energies agreed within 0.13 meV per atom in nine of ten, but about one magnetic run in fifty ended in another state."}, "notes": ["A learned potential took the relaxation's first steps, and DFT finished it. No distortion of lower symmetry was looked for, except any that an order of spins or orbitals brings, so the crystal may be unstable against one.", "The hull is built from a list of measured and predicted phases of these elements, in the same method. Most of those were relaxed by a learned potential and then loosely by DFT, which in a few left the potential's cell as it was.", "In our tests the cohesive energies of 22 transition metals missed by 0.4 eV per atom on average, and a compound carries its elements' errors in proportion.", "The states at the Fermi level are averaged over about 0.1 eV.", "A label such as Sc1 counts that element's sites, in the structure's order.", "The formation energy is relative to double hcp La, hcp Sc (ferromagnetic in r²SCAN, unlike the real metal; the moments lower that metal by about 40 meV per Sc atom) and hcp Ru.", "Our list of phases has no other structure of this formula, so none was compared."], "values": {"formation_energy_eV_per_atom": -0.483, "energy_above_hull_meV_per_atom": 45, "cohesive_energy_eV_per_atom": 5.41, "band_gap_eV": 0.0, "states_at_fermi_level_per_eV_per_atom": 0.73, "unenhanced_sommerfeld_coefficient_mJ_per_K2_per_mol_of_atoms": 1.73, "density_g_per_cm3": 6.64, "volume_Å3_per_atom": 19.2, "magnetic_order": "none", "dimensions_of_bonding": 3, "is_polar": false, "nearest_neighbours_Å": {"Sc–Ru": 2.69, "La–La": 3.23}, "neighbours": {"La": "4 La at 3.23 Å and 8 Sc at 3.74 Å [distorted cuboctahedron]", "Sc1": "8 Ru at 2.79 Å and 6 Sc (2 at 3.15 and 4 at 3.23 Å)", "Sc2": "4 Ru at 2.69 Å, 5 Sc (1 at 3.10 and 4 at 3.23 Å) and 4 La at 3.74 Å", "Sc3": "8 Ru (4 at 2.76 and 4 at 2.83 Å) and 6 Sc (1 at 3.10, 1 at 3.15 and 4 at 3.23 Å)", "Ru1": "8 Sc (4 at 2.69 and 4 at 2.83 Å) and 5 Ru (1 at 3.22 and 4 at 3.23 Å)", "Ru2": "8 Sc (4 at 2.76 and 4 at 2.79 Å) and 6 Ru (1 at 3.20, 1 at 3.22 and 4 at 3.23 Å)"}, "lowest_mixture_of_other_formulas": [{"formula": "Sc3Ru2", "space_group": "I4/mmm", "share_of_atoms": 0.625, "formation_energy_eV_per_atom": -0.564, "structure_is_by_analogy": true}, {"formula": "Sc5Ru4", "space_group": "I4/mmm", "share_of_atoms": 0.225, "formation_energy_eV_per_atom": -0.565, "structure_is_from": "our own calculations"}, {"formula": "La2Ru", "space_group": "Pnma", "share_of_atoms": 0.15, "formation_energy_eV_per_atom": -0.319, "structure_is_from": "OQMD"}], "energy_above_that_mixture_meV_per_atom": 45}, "structure": {"cell": {"a": 3.229, "c": 18.42}, "sites": [["La", "1a", 0, 0, 0], ["Sc", "1d", 0.5, 0.5, 0.5], ["Sc", "2h", 0.5, 0.5, 0.1611], ["Sc", "2h", 0.5, 0.5, 0.3292], ["Ru", "2g", 0, 0, 0.2383], ["Ru", "2g", 0, 0, 0.4133]], "relaxed_in": "r²SCAN", "before_relaxation": {"source": "a calculated one from the Alexandria database", "space_group": "P4/mmm", "cell": {"a": 3.239, "c": 18.451}, "sites": [["La", "1a", 0, 0, 0], ["Sc", "1d", 0.5, 0.5, 0.5], ["Sc", "2h", 0.5, 0.5, 0.1584], ["Sc", "2h", 0.5, 0.5, 0.3287], ["Ru", "2g", 0, 0, 0.2362], ["Ru", "2g", 0, 0, 0.4127]]}}, "notes_on_the_results": {"notes": ["Weak moments appear on a coarse mesh of k-points, but not on the finest."]}, "run_times": {"relaxation_and_ground_state": ["The learned potential PET-MAD, first guess at the structure, which DFT may not use (10 atoms): 10 s on 4 vCPUs (AMD EPYC).", "r²SCAN single point, 9 runs: from 10 s (10 atoms, 50 k-points, spin-polarised) to 33 s (20 atoms, 81 k-points, spin-polarised, light settings) on 4 vCPUs (AMD EPYC), summing to 3.0 min.", "r²SCAN single point, 5 runs (spin-polarised): from 13 s (10 atoms, 484 k-points) to 29 s (20 atoms, 98 k-points, light settings) on 16 vCPUs (AMD EPYC), summing to 88 s.", "r²SCAN relaxation, 2 runs (10 atoms, 196 k-points, spin-polarised, 5 steps): 16 to 25 s each on 16 vCPUs (AMD EPYC).", "r²SCAN single point with band energies (10 atoms, 288 k-points, bands at 145 k-points): 12 s on 16 vCPUs (AMD EPYC).", "Together these used 50 vCPU-minutes."]}}